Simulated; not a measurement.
{"formula": "PtRuO4", "space_group": "Cmmm", "property": "a calculation that gave no result", "of": {"calculation": "magnetocrystalline anisotropy", "settings": {"functional": "r2SCAN", "self-consistent": false}}, "method": {"name": "magnetocrystalline anisotropy, for the crystal as relaxed in r²SCAN", "program": "dft"}, "notes": ["The remaining notes are on the crystal's structure and ground state.", "The ground state's two gaps alone don't show whether spin–orbit coupling has inverted the bands.", "Without a U, r²SCAN can turn an insulating oxide or halide with moments into a metal.", "The magnetic orders were compared without spin–orbit coupling, which is strong on Ru, and can change which is lowest.", "r²SCAN can give a metal moments that are too large, or that the real one lacks, and can choose the wrong order."], "structure": {"cell": {"a": 6.423, "b": 6.388, "c": 3.136}, "sites": [["Pt", "2a", 0, 0, 0], ["Ru", "2c", 0.5, 0, 0.5], ["O", "4h", 0.1944, 0, 0.5], ["O", "4i", 0, 0.3114, 0]], "relaxed_in": "r²SCAN", "starting_structure": "a calculated one from the Open Quantum Materials Database"}, "ground_state": {"method": "r²SCAN", "program": "dft", "energy_above_hull_meV_per_atom": 7, "magnetic_order": "antiferromagnetic"}, "notes_on_the_results": {"notes": ["The anisotropy is not settled, since the spins' response to spin–orbit coupling could not be solved.", "The remaining notes are on the crystal's structure and ground state.", "The crystal lies 7 meV per atom above another structure of this formula, one from Alexandria in space group I4_1md."]}, "run_times": {"this_calculation": ["r²SCAN single point with force-theorem magnetic anisotropy, stopped by an error (12 atoms, 7×7×7 k-mesh, spin-polarised): 32 s on 16 vCPUs (AMD EPYC)."]}}